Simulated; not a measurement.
{"material": "amorphous Ge₅₀Te₃₉Se₁₁", "family": "selector and phase-change alloys", "design": {"base": "Ge", "second": "Se", "second_percent": 11, "third": "Te", "third_percent": 39, "fourth": null, "fourth_percent": 0}, "nominal_atomic_percent": {"Ge": 50.0, "Se": 11.0, "Te": 39.0}, "method": "One cell of this glass, which learned potentials quenched from the melt and DFT then relaxed. One cell's values scatter about the glass's. The melts were cooled under a load, which was chosen to bring six trial glasses near their measured densities. So fast a quench leaves more disorder than a real glass has, and the composition may really crystallise or unmix. VASP then calculated the cells in r²SCAN+rVV10 at one k-point, without spin. A cell counts as relaxed if no force is over 0.15 eV/Å. A learned potential proposes how the ions follow a strain or a field, and directions in which it slides are pinned. That can leave one cell's modulus a fifth too high. The moduli are Voigt's averages, an upper bound. Neighbours are counted within 0.4 Å of the sum of their covalent radii but not across four-membered rings, and their means are over the atoms. The mean bond length averages each kind of bond's median. The formation energy is from the elements' crystals and molecules, whose runs had their own cutoff and k-meshes, with no correction. The electrons' responses are plain r²SCAN's. The spectrum is of independent electrons on a finer mesh, with the empty bands raised by HSE06's shift. Tauc's line is fitted where α is 100,000 to 400,000 per cm. The index is at 1550 nm, from that spectrum alone. The index leaves out the defects' absorption, below the Tauc gap or under 0.25 eV in r²SCAN. A nearly gapless cell's index can be a fifth from the others'.", "check_against_measurements": {"summary": "Against measurements on chalcogenide films and glasses, this method's mean error, and its root-mean-square error in a change, were: density 3% low and 4% (32 cases, and 1 with no value); Young's modulus 14% low and 20% (32 cases); index 7% high and 11% (18 cases); dielectric constant κ 4% high and 24% (8 cases, and 2 with no value); Tauc gap 22% low and 29% (27 cases). Over amorphous materials of all sorts, they were 1% high and 2% for 50 bond lengths, and 1% high and 13% for 53 coordination numbers. Between like materials the Tauc gap did no better than predicting no change. There were too few cases to judge dielectric constant κ. No formation energy or thermal conductivity was compared.", "properties": {"density": {"bar": "met", "least_change_taken_as_resolved": "10%"}, "Young's modulus": {"bar": "missed, with an error in a change of 20%, against a bar of 13% and 44% for predicting no change", "least_change_taken_as_resolved": "22%"}, "refractive index": {"bar": "missed, with an error in a change of 11%, against a bar of 3.5% and 22% for predicting no change", "least_change_taken_as_resolved": "13%"}, "mean bond length": {"bar": "missed, with an error in a change of 2.7% among films, against a bar of 2% and 22% for predicting no change", "least_change_taken_as_resolved": "4%"}, "mean coordination number": {"bar": "missed, with an error in a change of 13% (15% among films), against a bar of 10% and 69% for predicting no change", "least_change_taken_as_resolved": "17%"}}, "failed": {"Tauc gap, between like materials": "an error in a change of 29%, against a bar of 9% and 24% for predicting no change"}}, "atoms_in_the_cell": {"Ge": 50, "Se": 11, "Te": 39}, "density_g_per_cm3": 5.37, "youngs_modulus_gpa": 28.47, "mean_coordination": 2.96, "mean_bond_length_angstrom": 2.663, "formation_energy_ev_per_atom": 0.021, "static_dielectric_constant": 29.41, "refractive_index": 4.511, "tauc_gap_ev": 0.601, "bulk_modulus_gpa": 24.831, "shear_modulus_gpa": 10.875, "electronic_dielectric_constant": 15.996, "hse06_gap_between_levels_at_gamma_ev": 0.734, "failures": [], "structure_from_the_learned_potential": {"cubic_cell_side_angstrom": 14.23, "positions_angstrom": {"Ge": [[9.378, 2.428, 10.949], [11.304, 5.219, 2.3], [2.657, 14.077, 11.627], [7.458, 11.368, 9.871], [9.565, 1.66, 0.197], [4.214, 2.768, 2.316], [5.959, 9.201, 8.969], [7.083, 13.873, 11.051], [12.504, 4.28, 10.737], [4.353, 1.553, 8.036], [5.504, 7.638, 12.419], [9.323, 4.266, 6.065], [13.093, 0.973, 6.652], [2.482, 0.826, 6.541], [2.564, 8.035, 10.673], [10.523, 4.973, 12.318], [2.771, 8.909, 6.734], [6.283, 2.211, 6.391], [12.45, 7.842, 10.062], [6.153, 8.833, 0.279], [12.777, 13.115, 14.22], [10.39, 12.865, 4.823], [4.838, 3.739, 11.125], [2.016, 8.917, 1.299], [0.353, 10.596, 2.337], [1.261, 5.425, 3.73], [6.598, 11.125, 5.597], [9.131, 8.348, 12.528], [6.038, 5.376, 4.15], [8.919, 12.293, 0.626], [1.315, 1.276, 10.079], [12.577, 1.118, 2.55], [11.593, 5.569, 6.419], [10.418, 9.482, 6.942], [4.614, 10.485, 3.69], [6.048, 6.569, 6.384], [6.694, 1.14, 2.393], [1.509, 11.713, 12.59], [2.926, 6.973, 2.627], [10.219, 12.246, 7.453], [13.843, 8.827, 8.312], [6.196, 0.779, 13.137], [10.465, 1.787, 8.721], [0.158, 6.11, 13.134], [13.587, 8.66, 4.497], [3.259, 13.682, 4.629], [7.302, 8.015, 2.323], [11.631, 9.019, 12.241], [10.544, 10.767, 3.388], [0.751, 1.782, 3.113]], "Se": [[11.699, 13.953, 8.631], [14.166, 6.059, 10.507], [1.031, 2.448, 5.494], [6.112, 13.55, 0.787], [0.905, 12.477, 0.722], [12.038, 6.818, 13.409], [4.101, 8.166, 4.382], [0.82, 14.072, 8.03], [7.274, 1.744, 9.889], [4.457, 9.495, 11.271], [2.798, 0.501, 2.548]], "Te": [[2.75, 3.374, 9.205], [4.13, 10.494, 0.901], [8.015, 10.745, 2.701], [4.237, 3.593, 4.945], [1.036, 8.71, 13.054], [13.316, 12.279, 11.692], [10.038, 10.824, 9.884], [5.857, 13.881, 4.648], [9.475, 0.332, 2.575], [12.242, 3.373, 4.077], [3.781, 1.941, 12.956], [4.502, 10.986, 7.309], [12.937, 10.695, 6.844], [9.837, 0.07, 12.293], [1.672, 3.754, 1.621], [4.083, 6.929, 8.185], [0.206, 6.933, 6.531], [2.111, 11.304, 4.425], [1.613, 10.146, 9.247], [7.51, 7.009, 10.872], [9.422, 1.641, 6.332], [12.984, 13.411, 4.477], [8.954, 6.932, 0.556], [10.894, 8.285, 4.381], [13.708, 6.808, 2.283], [12.479, 3.589, 8.162], [7.351, 3.031, 13.908], [7.647, 12.896, 7.661], [5.109, 5.738, 1.667], [11.455, 10.791, 0.841], [4.466, 13.657, 9.758], [8.322, 4.21, 3.616], [7.228, 4.619, 7.752], [13.595, 2.062, 11.6], [7.634, 8.602, 6.465], [7.623, 10.479, 12.999], [3.73, 5.722, 12.656], [10.498, 7.077, 8.444], [11.6, 3.402, 0.083]]}}, "structure_relaxed_by_dft": {"cubic_cell_side_angstrom": 14.31, "positions_angstrom": {"Ge": [[9.367, 2.55, 11.006], [11.374, 5.187, 2.195], [2.627, 14.102, 11.508], [7.368, 11.555, 9.939], [9.216, 1.771, 0.284], [4.236, 2.928, 2.213], [5.999, 9.243, 9.057], [7.114, 14.013, 11.134], [12.526, 4.277, 10.759], [4.314, 1.676, 8.005], [5.549, 7.658, 12.512], [9.494, 4.294, 6.068], [13.104, 0.939, 6.728], [2.442, 0.842, 6.56], [2.535, 8.09, 10.784], [10.548, 4.987, 12.369], [2.88, 8.915, 6.583], [6.268, 2.27, 6.351], [12.559, 7.926, 10.097], [6.223, 8.915, 0.265], [12.833, 13.155, 0.164], [10.475, 12.941, 4.94], [5.018, 3.744, 11.448], [2.016, 8.936, 1.31], [0.351, 10.66, 2.332], [1.226, 5.483, 3.821], [6.735, 11.203, 5.721], [9.2, 8.37, 12.579], [6.074, 5.411, 4.198], [9.136, 12.264, 0.592], [1.287, 1.336, 10.059], [12.637, 1.128, 2.511], [11.845, 5.585, 6.455], [10.584, 9.502, 6.999], [4.679, 10.674, 3.618], [6.251, 6.614, 6.41], [6.898, 0.994, 2.455], [1.365, 11.676, 12.581], [2.929, 7.033, 2.707], [10.258, 12.174, 7.707], [14.043, 8.901, 8.386], [6.149, 0.837, 13.177], [10.529, 1.837, 8.781], [0.168, 6.069, 13.128], [13.698, 8.706, 4.537], [3.195, 13.796, 4.609], [7.399, 8.129, 2.325], [11.741, 8.967, 12.323], [10.671, 10.812, 3.475], [0.743, 1.79, 3.104]], "Se": [[11.732, 14.056, 8.744], [14.217, 6.086, 10.54], [0.998, 2.435, 5.491], [6.291, 13.623, 0.706], [0.923, 12.516, 0.721], [12.13, 6.763, 13.491], [4.221, 8.294, 4.377], [0.781, 14.123, 8.056], [7.32, 1.787, 9.88], [4.465, 9.509, 11.34], [2.78, 0.539, 2.536]], "Te": [[2.721, 3.392, 9.212], [4.131, 10.528, 0.867], [8.123, 10.789, 2.698], [4.234, 3.665, 4.939], [0.988, 8.692, 13.147], [13.233, 12.372, 11.906], [9.944, 11.007, 10.186], [5.797, 13.861, 4.622], [9.588, 0.061, 2.741], [12.216, 3.389, 4.047], [3.675, 1.819, 13.012], [4.561, 10.978, 7.341], [13.036, 10.771, 6.98], [9.753, 0.226, 12.35], [1.668, 3.863, 1.654], [4.218, 6.938, 8.048], [0.288, 6.96, 6.618], [2.147, 11.38, 4.415], [1.637, 10.281, 9.45], [7.535, 6.985, 10.934], [9.508, 1.651, 6.375], [13.083, 13.526, 4.475], [9.064, 7.021, 0.591], [10.985, 8.296, 4.48], [13.772, 6.901, 2.37], [12.668, 3.563, 8.182], [7.063, 3.271, 13.663], [7.701, 13.035, 7.666], [5.111, 5.766, 1.73], [11.596, 10.738, 0.961], [4.478, 13.841, 9.634], [8.372, 4.291, 3.636], [7.338, 4.587, 7.726], [13.678, 2.079, 11.664], [7.801, 8.641, 6.647], [7.708, 10.515, 13.034], [3.781, 5.768, 12.85], [10.634, 7.053, 8.495], [11.49, 3.29, 0.03]]}}, "run_times": ["melt and quench on a learned NEP in LAMMPS, and an anneal on PET-MAD-S 1.6, 6 runs (100 atoms): 1,053 to 1,676 s each on 4 vCPUs (AMD EPYC).", "r²SCAN+rVV10 relaxation in VASP, 6 runs (100 atoms): 690 to 1,292 s each on 16 vCPUs (AMD EPYC, Intel Xeon).", "r²SCAN response to a field in VASP, 2 runs (100 atoms): 3,138 to 3,631 s each on 16 vCPUs (AMD EPYC).", "r²SCAN+rVV10 force constants in VASP, 2 runs (100 atoms): 710 to 939 s each on 16 vCPUs (AMD EPYC, Intel Xeon).", "r²SCAN+rVV10 elastic constants in VASP, 6 runs (100 atoms): 704 to 1,233 s each on 16 vCPUs (AMD EPYC).", "HSE06 levels in VASP, 4 runs (100 atoms): 142 to 387 s each on 16 vCPUs (AMD EPYC).", "r²SCAN optical spectrum in VASP, 4 runs (100 atoms): 293 to 821 s each on 16 vCPUs (AMD EPYC).", "r²SCAN response to a field in VASP, with no result, 2 runs: 50 to 97 s each on 16 vCPUs (AMD EPYC, Intel Xeon)."]}